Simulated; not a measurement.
{"material": "amorphous Hf₂Tb₂O₇ on monolayer MoS₂", "family": "amorphous insulators on monolayer channels", "design": {"channel": "MoS2", "host": "Hf", "guest": "Tb", "share": 0.5, "nitrogen": 0}, "what": "one cell of amorphous Hf₂Tb₂O₇", "formula": "Hf18Tb18O63", "method": "Quenched from the melt with the learned potential PET-MAD, which also gave the vibrations, and relaxed with its cell in r²SCAN (our DFT code). The gap with vibrations is from one snapshot, so its difference from the gap at rest is noisy. A gap is at Γ. It passes over one filled level for every 20 anions, and up to as many empty ones that are spread over fewer than ten atoms. The optical permittivity is from r²SCAN in VASP.", "check_against_measurements": {"summary": "This method failed its check, against 20 barriers for holes by photoemission on MoS₂ and WS₂ of one or more layers. A change of insulator was 1.31 eV off (root mean square), where 0.5 was allowed and predicting no change gives 1.28. The values were 1.0 eV off, and the worst, one each of TiO₂ and ZnO, 2.5 eV. Three changes of channel on silica were 0.95 eV off, against 0.57. Six conduction edges by internal photoemission were from 0.4 eV too low to 1.4 eV too high. These figures are from before hydrogen was tethered to the anions in the melt. The channel's gap, which the barrier for electrons subtracts, is unchecked, as are the density, the permittivity and the bonds.", "properties": {}}, "known_limit": "Where our DFT code holds a lanthanide's 4f shell in the core, it uses pslibrary's PAW files with an added f projector. That projector was set by agreement with VASP, so a repeat in VASP isn't wholly independent.", "caveats": ["The learned potential treated Tb as Y. DFT has Tb with its 4f shell in the core, so the edges leave out any 4f levels.", "By our own rule, a cell is partly crystallised if its cations' strongest Bragg peak is over half a perfect crystal's. Glassy ones have 0.15 to 0.4 of it, and some lie between.", "The hybrid's gaps of these glasses can miss those of real films by about 2 eV either way. Silica's is 9.9 eV against a measured 8.9 (Afanas'ev and Stesmans, 2000)."], "quench_ps": 13.8, "partly_crystallised": false, "density_g_cm3": 8.378, "optical_permittivity_zz": 3.906, "gap_ev": {"r2scan": 4.356, "hse06": 5.378, "dielectric_dependent_pbe0": 6.178, "dielectric_dependent_pbe0_with_vibrations": 5.978}, "cations": {"Hf": {"anions_around": 6.111, "median_bond_angstrom": 2.088}, "Tb": {"anions_around": 6.778, "median_bond_angstrom": 2.331}}, "largest_force_left_ev_angstrom": 0.019, "structure_from_learned_potential": {"lattice_angstrom": [[11.168, 0.0, 0.0], [0.0, 11.168, 0.0], [0.0, 0.0, 11.168]], "sites_fractional": [["Hf", 0.9887, 0.1562, 0.8312], ["O", 0.501, 0.6722, 0.4052], ["O", 0.4961, 0.9839, 0.6442], ["Tb", 0.5531, 0.8473, 0.9874], ["Hf", 0.1799, 0.6098, 0.4253], ["Tb", 0.8555, 0.9803, 0.4275], ["Tb", 0.0712, 0.8585, 0.7397], ["Hf", 0.4833, 0.6644, 0.2195], ["O", 0.3571, 0.1444, 0.8703], ["O", 0.6038, 0.8275, 0.1824], ["O", 0.1243, 0.5437, 0.2657], ["Tb", 0.0926, 0.3341, 0.6113], ["O", 0.2898, 0.9978, 0.3988], ["O", 0.5598, 0.9655, 0.3996], ["O", 0.1653, 0.6993, 0.8156], ["Tb", 0.9557, 0.4404, 0.3322], ["Tb", 0.4218, 0.9808, 0.2491], ["O", 0.2792, 0.4986, 0.528], ["Hf", 0.019, 0.7051, 0.1925], ["Tb", 0.2915, 0.3366, 0.8568], ["O", 0.45, 0.1788, 0.4876], ["O", 0.5655, 0.6353, 0.0517], ["O", 0.9269, 0.2348, 0.6799], ["O", 0.934, 0.9876, 0.8058], ["Tb", 0.1838, 0.1808, 0.3382], ["Hf", 0.2595, 0.6036, 0.6897], ["O", 0.7292, 0.964, 0.5881], ["O", 0.4127, 0.7408, 0.9028], ["Tb", 0.2403, 0.7651, 0.9999], ["Hf", 0.3909, 0.3464, 0.4908], ["Hf", 0.5917, 0.0884, 0.5316], ["O", 0.1499, 0.2139, 0.7709], ["O", 0.2276, 0.236, 0.5237], ["O", 0.528, 0.4524, 0.5625], ["Hf", 0.1996, 0.4487, 0.1181], ["Hf", 0.6295, 0.5292, 0.4371], ["O", 0.6372, 0.0191, 0.9243], ["Hf", 0.958, 0.2754, 0.0794], ["O", 0.1556, 0.469, 0.7443], ["O", 0.7534, 0.8058, 0.4177], ["Hf", 0.4601, 0.57, 0.9176], ["O", 0.6863, 0.7732, 0.8216], ["O", 0.1221, 0.7664, 0.3462], ["O", 0.7021, 0.6455, 0.5752], ["O", 0.2151, 0.733, 0.5624], ["Tb", 0.742, 0.9533, 0.7787], ["Tb", 0.036, 0.5554, 0.8822], ["O", 0.6625, 0.5918, 0.2606], ["O", 0.2963, 0.5144, 0.9631], ["O", 0.0858, 0.3175, 0.2135], ["O", 0.6499, 0.2259, 0.6564], ["O", 0.4927, 0.3446, 0.8878], ["Tb", 0.3274, 0.1054, 0.6571], ["O", 0.0467, 0.0317, 0.3731], ["O", 0.4167, 0.9931, 0.0423], ["Tb", 0.5268, 0.1655, 0.984], ["Hf", 0.5673, 0.3806, 0.7251], ["O", 0.2244, 0.0626, 0.1767], ["O", 0.4135, 0.5461, 0.7436], ["O", 0.9254, 0.6831, 0.7205], ["O", 0.0872, 0.8418, 0.1023], ["O", 0.0846, 0.3877, 0.9867], ["O", 0.3943, 0.3054, 0.6788], ["O", 0.6228, 0.521, 0.8458], ["O", 0.9803, 0.8689, 0.5441], ["O", 0.7528, 0.4362, 0.6691], ["Tb", 0.7298, 0.5154, 0.0553], ["O", 0.901, 0.637, 0.3278], ["Hf", 0.2512, 0.0671, 0.9942], ["Hf", 0.1538, 0.9078, 0.4643], ["O", 0.5176, 0.1649, 0.197], ["Hf", 0.7582, 0.754, 0.2437], ["O", 0.3124, 0.3275, 0.3222], ["Hf", 0.7587, 0.6119, 0.7607], ["O", 0.8486, 0.3948, 0.1659], ["O", 0.8481, 0.5361, 0.8994], ["O", 0.9687, 0.3009, 0.4642], ["Tb", 0.7137, 0.2622, 0.2588], ["O", 0.1102, 0.6146, 0.0582], ["O", 0.194, 0.9325, 0.8994], ["Tb", 0.5846, 0.8176, 0.5241], ["O", 0.8935, 0.8775, 0.2471], ["O", 0.6093, 0.3572, 0.1089], ["O", 0.7685, 0.4113, 0.4149], ["O", 0.0665, 0.1294, 0.0064], ["O", 0.0393, 0.5429, 0.5027], ["O", 0.8713, 0.2454, 0.9268], ["O", 0.7448, 0.1616, 0.4385], ["Hf", 0.4466, 0.3395, 0.1985], ["O", 0.8541, 0.6797, 0.107], ["O", 0.3786, 0.5188, 0.187], ["Hf", 0.8035, 0.2961, 0.5641], ["O", 0.315, 0.2993, 0.0706], ["O", 0.1832, 0.9733, 0.6314], ["Tb", 0.0192, 0.0061, 0.1701], ["O", 0.3644, 0.7857, 0.1719], ["O", 0.8716, 0.153, 0.1868], ["Tb", 0.8963, 0.6953, 0.5185], ["O", 0.5369, 0.3846, 0.3526]]}, "structure_after_r2scan": {"lattice_angstrom": [[11.166, 0.152, 0.077], [0.152, 11.15, -0.127], [0.077, -0.127, 11.277]], "sites_fractional": [["Hf", 0.9906, 0.1567, 0.8248], ["O", 0.4969, 0.6734, 0.4057], ["O", 0.4894, 0.9843, 0.6354], ["Tb", 0.5556, 0.8441, 0.987], ["Hf", 0.1771, 0.6091, 0.4305], ["Tb", 0.8526, 0.9781, 0.4283], ["Tb", 0.0771, 0.855, 0.736], ["Hf", 0.4833, 0.6651, 0.2205], ["O", 0.3533, 0.1445, 0.8701], ["O", 0.6038, 0.8263, 0.1826], ["O", 0.1258, 0.5431, 0.2713], ["Tb", 0.0864, 0.3368, 0.6124], ["O", 0.2867, 0.9994, 0.3981], ["O", 0.5647, 0.9667, 0.3981], ["O", 0.1644, 0.6966, 0.8215], ["Tb", 0.9553, 0.4403, 0.331], ["Tb", 0.4265, 0.9842, 0.2503], ["O", 0.28, 0.5014, 0.5302], ["Hf", 0.0196, 0.7068, 0.1985], ["Tb", 0.288, 0.3382, 0.8579], ["O", 0.4496, 0.1786, 0.4839], ["O", 0.5643, 0.6303, 0.0536], ["O", 0.9247, 0.2264, 0.6733], ["O", 0.9395, 0.9873, 0.8079], ["Tb", 0.178, 0.1845, 0.3404], ["Hf", 0.258, 0.6005, 0.6931], ["O", 0.7253, 0.9629, 0.5923], ["O", 0.4173, 0.7366, 0.9036], ["Tb", 0.2424, 0.7589, 0.0024], ["Hf", 0.391, 0.347, 0.4897], ["Hf", 0.5918, 0.0893, 0.5322], ["O", 0.1481, 0.2171, 0.7653], ["O", 0.2278, 0.2417, 0.5232], ["O", 0.5279, 0.4523, 0.5615], ["Hf", 0.2028, 0.4497, 0.1217], ["Hf", 0.6265, 0.53, 0.4374], ["O", 0.6388, 0.0172, 0.9203], ["Hf", 0.9646, 0.2765, 0.0753], ["O", 0.1547, 0.4697, 0.7463], ["O", 0.7513, 0.805, 0.4187], ["Hf", 0.4619, 0.5636, 0.9206], ["O", 0.685, 0.7687, 0.8272], ["O", 0.1239, 0.7656, 0.351], ["O", 0.6984, 0.6462, 0.5743], ["O", 0.2033, 0.732, 0.573], ["Tb", 0.7512, 0.9431, 0.7807], ["Tb", 0.037, 0.5565, 0.8905], ["O", 0.6632, 0.5925, 0.262], ["O", 0.2953, 0.5193, 0.9674], ["O", 0.0868, 0.3191, 0.2107], ["O", 0.6494, 0.2282, 0.6518], ["O", 0.4906, 0.3482, 0.8857], ["Tb", 0.3232, 0.1083, 0.6536], ["O", 0.0437, 0.0317, 0.3723], ["O", 0.4208, 0.996, 0.0426], ["Tb", 0.5248, 0.1672, 0.9829], ["Hf", 0.5633, 0.3817, 0.7219], ["O", 0.2219, 0.0657, 0.1756], ["O", 0.411, 0.5413, 0.7479], ["O", 0.9202, 0.6897, 0.721], ["O", 0.0874, 0.8385, 0.1051], ["O", 0.0926, 0.3877, 0.9871], ["O", 0.3942, 0.3067, 0.6776], ["O", 0.6236, 0.5192, 0.8413], ["O", 0.9777, 0.8716, 0.5435], ["O", 0.7565, 0.4363, 0.6635], ["Tb", 0.7325, 0.5127, 0.0541], ["O", 0.9017, 0.6385, 0.3292], ["Hf", 0.2541, 0.0631, 0.9939], ["Hf", 0.1504, 0.9124, 0.4631], ["O", 0.521, 0.1653, 0.1961], ["Hf", 0.7576, 0.7525, 0.2463], ["O", 0.3118, 0.3284, 0.3231], ["Hf", 0.7593, 0.6083, 0.7596], ["O", 0.8496, 0.3948, 0.165], ["O", 0.8481, 0.5362, 0.8957], ["O", 0.9709, 0.2976, 0.4597], ["Tb", 0.7154, 0.2625, 0.2556], ["O", 0.1104, 0.6124, 0.0658], ["O", 0.2001, 0.9268, 0.9009], ["Tb", 0.579, 0.8207, 0.5254], ["O", 0.8928, 0.8761, 0.2481], ["O", 0.6093, 0.3561, 0.1073], ["O", 0.7666, 0.4083, 0.4119], ["O", 0.0692, 0.1286, 0.0005], ["O", 0.0369, 0.5403, 0.5035], ["O", 0.88, 0.2574, 0.9223], ["O", 0.7437, 0.1595, 0.4363], ["Hf", 0.4481, 0.3397, 0.2007], ["O", 0.8571, 0.6755, 0.1098], ["O", 0.3781, 0.5214, 0.1898], ["Hf", 0.8038, 0.2934, 0.5593], ["O", 0.3217, 0.3023, 0.0717], ["O", 0.1788, 0.9781, 0.6287], ["Tb", 0.0201, 0.0076, 0.1702], ["O", 0.3673, 0.7892, 0.1713], ["O", 0.8745, 0.1556, 0.1777], ["Tb", 0.8927, 0.6973, 0.5212], ["O", 0.5357, 0.3871, 0.3524]]}, "run_times": ["r²SCAN and HSE06 on the channel in our DFT code, 2 runs (3 to 12 atoms): 8 to 30 s each on 16 vCPUs (AMD EPYC, Intel Xeon).", "melt, quench and vibrations of the glass with PET-MAD, 6 runs (99 atoms): 1,661 to 1,949 s each on 4 vCPUs (AMD EPYC).", "r²SCAN relaxation of the glass in our DFT code, 6 runs (99 atoms): 117 to 983 s each on 16 vCPUs (AMD EPYC, Intel Xeon).", "levels of the glass in our DFT code, once with HSE06 and twice with dielectric-dependent PBE0, 6 runs (99 atoms): 325 to 671 s each on 16 vCPUs (AMD EPYC, Intel Xeon).", "melt and quench of the film with PET-MAD, 16 runs (122 atoms): 697 to 2,411 s each on 4 vCPUs (AMD EPYC, Intel Xeon).", "relaxation of the sheet on the film with PET-MAD and D3, 16 runs (158 atoms): 283 to 1,664 s each on 4 vCPUs (AMD EPYC, Intel Xeon).", "r²SCAN+rVV10 relaxation of the stack in our DFT code, 16 runs (158 atoms): 76 to 209 s each on 16 vCPUs (AMD EPYC)."]}